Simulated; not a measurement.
{"formula": "Zr5Ge2.25Ir0.75", "space_group": "P6_3/mcm", "property": "random alloy", "of": {"alloy": "Zr5(Ge1-xIrx)3", "x": 0.25}, "method": {"name": "r²SCAN on a special quasirandom cell of 64 atoms, at 0 K and without the entropy of mixing", "program": "The DFT code, and icet 4.0 for the arrangement", "known_error": "We have no test on such alloys, and in our tests on eight alloys of two metals, the mixing energy missed the measured or fitted one by 17 meV per atom on average, and by 48 in Cu–Au."}, "structure": {"cell": {"a": 8.072, "c": 5.643}, "sites": [["Zr", "4d", "1/3", "2/3", 0], ["Zr", "6g", 0.249, 0, 0.25], [{"Ge": 0.75, "Ir": 0.25}, "6g", 0.6122, 0, 0.25]], "relaxed_in": "r²SCAN", "starting_structure": "one between the relaxed Zr5Ge3 and Zr5Ir3, both begun in the structure of Zr5Ge3, which is a calculated one from the Materials Project"}, "values": {"mixing_energy_meV_per_atom": 48.5, "interaction_parameter_eV_per_shared_site": 0.69, "formation_energy_eV_per_atom": -0.811, "density_g_per_cm3": 7.96, "volume_Å3_per_atom": 19.9, "volume_above_vegards_law_percent": 0.9}, "ground_state": {"method": "r²SCAN", "program": "dft", "energy_above_hull_meV_per_atom": 51}, "notes_on_the_results": {"notes": ["The mixing energy takes the end members on their usual meshes, and would be 48.7 meV per atom with them on the cell's own k-points. In our tests on small cells of metals, the k-points left errors of up to 4 meV per atom in the mixing energy.", "Neither end member was found to have moments, and the cell was calculated without spin. Another cell, which was started with parallel spins on Ir, gave a mixing energy of 48.5 meV per atom, at x = 0.25.", "The structure is the supercell's average, in Zr5Ge3's symmetry, and the atoms lie up to 0.28 Å from its sites. A learned potential took the relaxation's first steps, and DFT finished it.", "The formation energy is relative to ω-Zr (lower in r²SCAN than its usual form), diamond Ge and fcc Ir."]}, "run_times": {"this_property": ["r²SCAN single point, 5 runs (16 atoms): from 8 s (36 k-points, spin-polarised) to 68 s (324 k-points) on 4 vCPUs, summing to 2.5 min.", "r²SCAN relaxation, 2 runs (16 atoms): 28 s (175 k-points, 5 steps) and 57 s (324 k-points, 3 steps) on 4 vCPUs (Intel Xeon).", "r²SCAN single point with band energies (16 atoms, 175 k-points, bands at 78 k-points): 25 s on 4 vCPUs (AMD EPYC 9R45).", "The learned potential PET-MAD, first guess at the structure, which DFT may not use (16 atoms): 10 s on 4 vCPUs (AMD EPYC).", "r²SCAN single point, 16 runs (16 atoms): from 22 s (175 k-points, light settings) to 87 s (175 k-points, spin-polarised, light settings) on 4 vCPUs, summing to 13 min.", "r²SCAN single point, 8 runs: from 13 s (16 atoms, 175 k-points, spin-polarised, light settings) to 6.5 min (64 atoms, 75 k-points) on 16 vCPUs (Intel Xeon), summing to 14 min.", "r²SCAN relaxation, 8 runs: from 15 s (16 atoms, 80 k-points, spin-polarised, 2 steps) to 22 min (64 atoms, 40 k-points, spin-polarised, 6 steps) on 16 vCPUs (Intel Xeon), summing to 44 min.", "r²SCAN single point with band energies (16 atoms, 175 k-points, bands at 78 k-points): 19 s on 16 vCPUs (Intel Xeon).", "The learned potential PET-OMat, relaxations of the shaken end members, with the choice of their supercell (64 atoms): 17 s on 4 vCPUs (AMD EPYC).", "icet and the learned potential PET-OMat, search for a special quasirandom structure, and its relaxation to start DFT from (64 atoms): 22 s on 4 vCPUs (AMD EPYC).", "Together these used 17 vCPU-hours.", "Its runs, timed or not, include those on its pure end members."]}}